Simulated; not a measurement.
{"formula": "CsCr(CO3)2", "space_group": "R-3", "property": "band gap", "method": {"name": "HSE06, without phonons or spin–orbit coupling", "program": "dft", "known_error": "In our tests on 44 magnetic insulators of 3d metals, HSE06 missed the measured gap, mostly an edge of absorption, by 0.7 eV on average, and was usually too wide."}, "notes": ["The least direct gap is taken within one spin.", "HSE06's band edges were sought on its k-mesh, at points where the ground state's bands lie at or near their edges, and where its own levels pointed to a narrower gap. So a place that symmetry doesn't fix is usually taken from those bands, and is only rough.", "Excitations within a partly filled d shell can absorb light far below this gap.", "Coordinates of k are in the reciprocal axes of the conventional cell.", "The remaining notes are on the crystal's structure and ground state.", "r²SCAN+U can choose the wrong magnetic order, or give one to a crystal that really has none."], "caution": "The crystal's structure or ground state is in some doubt; see the notes after the results.", "structure": {"cell": {"a": 4.803, "c": 20.67}, "sites": [["Cs", "3a", 0, 0, 0], ["Cr", "3b", 0, 0, 0.5], ["C", "6c", 0, 0, 0.2193], ["O", "18f", 0.0442, 0.4286, 0.8882]], "relaxed_in": "r²SCAN+U (U = 1 eV on Cr)", "starting_structure": "a calculated one, made by putting other elements into a structure from the Materials Project or the Crystallography Open Database and relaxing it with the learned potential PET-OMat"}, "values": {"band_gap_eV": 4.66, "gap_type": "indirect", "valence_top_at": "near k = (0.55, −0.31, 1.5)", "conduction_bottom_at": "zone-boundary point k = (0, 0.5, 1)", "least_direct_gap_eV": 4.75, "least_direct_gap_at": "zone-boundary point k = (0.5, 0, 0.5)", "sizes_of_the_largest_moments_within_atomic_spheres_μB": {"Cr": 2.48}}, "ground_state": {"method": "r²SCAN+U", "program": "dft", "energy_above_hull_meV_per_atom": 0, "band_gap_eV": 3.2, "magnetic_order": "ferromagnetic", "kind_of_order_is_decided_in_this_method": false}, "notes_on_the_results": {"notes": ["Both edges belong to the majority spin.", "The remaining notes are on the crystal's structure and ground state.", "The magnetic order is undecided, since the lowest states are too close to rank with confidence."]}, "run_times": {"this_property": ["HSE06 single point with band energies (10 atoms, 49 k-points, bands at 4 k-points, spin-polarised): 20 s on 16 vCPUs (AMD EPYC)."]}}